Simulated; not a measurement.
{"formula": "NbCoP", "space_group": "P2_1/m", "property": "Bader charges", "method": {"name": "r²SCAN, with Bader's analysis of the density", "program": "our DFT code", "known_error": "In our tests on over 100 crystals, our DFT code's and VASP's mean charges of an element differed by 0.01 e in the median, and by about 0.3 e at most, in perchlorates, where our DFT code's match a calculation with all the electrons."}, "notes": ["Sites are numbered by element in the order of the structure's list, and are given only where an element's atoms differ by 0.05 e or more.", "A Bader charge is not an oxidation state: in a salt it's usually smaller, and in an alloy it also counts how the atoms share the space.", "Our own script averages the atoms' charges, and gives any maximum of the density on a bond between two like atoms of a non-metal or metalloid to those atoms.", "Electrons between the atoms, as in an electride, count as an atom's unless the density has a maximum there.", "The remaining notes are on the crystal's structure and ground state.", "r²SCAN puts the magnetic metals Cr, Fe and Co too low in energy beside many of their compounds, so one that has been made can seem unstable, most of all where that element is among its competing phases."], "caution": "The crystal's structure or ground state is in some doubt; see the notes after the results.", "structure": {"cell": {"a": 6.069, "b": 3.598, "c": 10.429, "beta": 90.39}, "sites": [["Nb", "2e", 0.0248, 0.25, 0.2112], ["Nb", "2e", 0.5262, 0.25, 0.1167], ["Nb", "2e", 0.6474, 0.25, 0.4225], ["Co", "2e", 0.0121, 0.25, 0.5865], ["Co", "2e", 0.1438, 0.25, 0.9589], ["Co", "2e", 0.6378, 0.25, 0.7041], ["P", "2e", 0.2245, 0.25, 0.4119], ["P", "2e", 0.2725, 0.25, 0.7482], ["P", "2e", 0.7751, 0.25, 0.9193]], "relaxed_in": "r²SCAN", "starting_structure": "a calculated one from the Alexandria database"}, "values": {"mean_charges_e": {"Nb": 1.26, "Co": -0.11, "P": -1.16}, "charges_of_unlike_sites_e": {"Nb1": 1.31, "Nb2": 1.22, "Nb3": 1.26, "P1": -1.03, "P2": -1.28, "P3": -1.16}, "mean_basin_volumes_Å3": {"Nb": 12.6, "Co": 10.7, "P": 14.7}}, "ground_state": {"method": "r²SCAN", "program": "our DFT code", "energy_above_hull_meV_per_atom": 40, "magnetic_order": "antiferromagnetic", "kind_of_order_is_decided_in_this_method": false}, "notes_on_the_results": {"notes": ["The remaining notes are on the crystal's structure and ground state.", "The crystal lies 40 meV per atom above another structure of this formula, one from the Materials Project in space group Pnma.", "The magnetic order is undecided, since the lowest states are too close to rank with confidence. DFT often gives a metal weak moments that the real one lacks, so this one's may not be real."]}, "run_times": {"this_property": ["Our DFT code, r²SCAN single point with Bader charges (36 atoms, 196 k-points, spin-polarised): 5.0 min on 16 vCPUs (Intel Xeon)."]}}